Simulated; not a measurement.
{"material": "amorphous Ba₀.₉Ga₀.₁O₁.₀₅ on 4H-SiC", "family": "amorphous insulators on GaN and silicon carbide", "design": {"channel": "4H-SiC", "host": "Ba", "guest": "Ga", "share": 0.1, "nitrogen": 0}, "what": "one periodic stack of amorphous Ba₀.₉Ga₀.₁O₁.₀₅ and 4H-SiC(0001), with two interfaces", "formula": "Ba37Ga4C120H24O55Si120", "method": "Quenched from the melt with the learned potential PET-MAD, and partly relaxed in r²SCAN with the channel's inner planes held. The barriers use this stack's line-up, HSE06 edges for the channel, and dielectric-dependent PBE0 edges for the vibrating glass. The channel is two mirrored halves, whose backs are capped with hydrogen and face each other across a gap.", "check_against_measurements": {"summary": "Barriers for holes were compared with 18 photoemission values from three groups, mostly of simple oxides on GaN. A change of insulator within one group's values was 0.63 eV off, against 1.03 eV for predicting no change, but among the metal oxides alone it was hardly better than predicting no change. Barriers for electrons failed the same check (1.6 eV off, no better than no change), and oxynitrides, the interface's own dipole and the other properties are unchecked.", "properties": {"barrier for holes": {"bar": "missed, with an error in a change of 0.63 eV, where 0.5 was allowed and predicting no change gives 1.03", "least_change_taken_as_resolved": "0.65 eV"}}, "failed": {"barrier for electrons": "an error in a change of 1.63 eV, against a bar of 0.50 and 1.60 for predicting no change"}}, "known_limit": "Against 12 measured cases on GaN and SiC, ten of this method's conduction edges were within about 0.8 eV, as often high as low. MgO's was about 3 eV too low, and that of an oxide of Al and Ti 1.5 eV too high. So a change in the barrier for electrons between insulators was no better than predicting none.", "caveats": ["By our own rule, a cell is partly crystallised if its cations' strongest Bragg peak is over half a perfect crystal's. Glassy ones have 0.15 to 0.4 of it, and some lie between.", "The hybrid's gaps of these glasses can miss those of real films by about 2 eV either way. Silica's is 9.9 eV against a measured 8.9 (Afanas'ev and Stesmans, 2000), and MgO's barriers on GaN are 2.3 eV for holes and 0.1 for electrons, against a measured 1.2 and 2.8 (Supardan and colleagues, 2019)."], "quench_ps": 13.8, "partly_crystallised": false, "strongest_bragg_peak_of_the_cations": 0.278, "barriers_ev": {"electrons": 0.166, "holes": 0.634}, "r2scan_gap_at_one_k_point_ev": 1.287, "largest_force_left_ev_angstrom": 0.055, "structure_from_learned_potential": {"lattice_angstrom": [[9.228, 5.328, 0.0], [-9.228, 5.328, 0.0], [0.0, 0.0, 51.397]], "sites_fractional": [["Si", 0.0016, 0.5029, 0.5355], ["Si", 0.1691, 0.8311, 0.5318], ["Si", 0.0032, 0.0012, 0.5331], ["Si", 0.165, 0.334, 0.5363], ["Si", 0.3346, 0.6665, 0.5356], ["Si", 0.3364, 0.1691, 0.5353], ["Si", 0.5001, 0.4986, 0.5357], ["Si", 0.6703, 0.8332, 0.5264], ["Si", 0.5011, 0.0017, 0.5237], ["Si", 0.6687, 0.3361, 0.534], ["Si", 0.8376, 0.6692, 0.534], ["Si", 0.8264, 0.1598, 0.5348], ["C", 0.17, 0.6656, 0.5211], ["C", 0.3336, 0.0007, 0.5203], ["C", 0.1687, 0.1685, 0.522], ["C", 0.334, 0.5004, 0.5226], ["C", 0.502, 0.833, 0.5208], ["C", 0.5012, 0.3342, 0.5217], ["C", 0.6681, 0.6651, 0.5214], ["C", 0.8362, 0.0009, 0.5205], ["C", 0.6681, 0.1686, 0.5201], ["C", 0.8351, 0.5027, 0.5216], ["C", 0.0022, 0.8342, 0.5206], ["C", 0.9954, 0.3302, 0.5229], ["Si", 0.1665, 0.665, 0.4846], ["Si", 0.3325, 0.0007, 0.4832], ["Si", 0.1677, 0.168, 0.485], ["Si", 0.3323, 0.499, 0.4854], ["Si", 0.4994, 0.8319, 0.4828], ["Si", 0.4995, 0.3338, 0.485], ["Si", 0.6669, 0.6653, 0.4839], ["Si", 0.8351, 0.0012, 0.4835], ["Si", 0.6682, 0.1688, 0.4833], ["Si", 0.834, 0.5009, 0.4848], ["Si", 0.0002, 0.8329, 0.4841], ["Si", 0.9995, 0.3331, 0.4855], ["C", 0.1667, 0.5, 0.4721], ["C", 0.3333, 0.8333, 0.4721], ["C", 0.1667, 1.0, 0.4721], ["C", 0.3333, 0.3333, 0.4721], ["C", 0.5, 0.6667, 0.4721], ["C", 0.5, 0.1667, 0.4721], ["C", 0.6667, 0.5, 0.4721], ["C", 0.8333, 0.8333, 0.4721], ["C", 0.6667, 1.0, 0.4721], ["C", 0.8333, 0.3333, 0.4721], ["C", 0.0, 0.6667, 0.4721], ["C", 0.0, 0.1667, 0.4721], ["Si", 0.1667, 0.5, 0.4352], ["Si", 0.3333, 0.8333, 0.4352], ["Si", 0.1667, 1.0, 0.4352], ["Si", 0.3333, 0.3333, 0.4352], ["Si", 0.5, 0.6667, 0.4352], ["Si", 0.5, 0.1667, 0.4352], ["Si", 0.6667, 0.5, 0.4352], ["Si", 0.8333, 0.8333, 0.4352], ["Si", 0.6667, 1.0, 0.4352], ["Si", 0.8333, 0.3333, 0.4352], ["Si", 0.0, 0.6667, 0.4352], ["Si", 0.0, 0.1667, 0.4352], ["C", 0.1667, 0.6667, 0.4229], ["C", 0.3333, 0.0, 0.4229], ["C", 0.1667, 0.1667, 0.4229], ["C", 0.3333, 0.5, 0.4229], ["C", 0.5, 0.8333, 0.4229], ["C", 0.5, 0.3333, 0.4229], ["C", 0.6667, 0.6667, 0.4229], ["C", 0.8333, 0.0, 0.4229], ["C", 0.6667, 0.1667, 0.4229], ["C", 0.8333, 0.5, 0.4229], ["C", 0.0, 0.8333, 0.4229], ["C", 0.0, 0.3333, 0.4229], ["Si", 0.1667, 0.6667, 0.3862], ["Si", 0.3333, 0.0, 0.3862], ["Si", 0.1667, 0.1667, 0.3862], ["Si", 0.3333, 0.5, 0.3862], ["Si", 0.5, 0.8333, 0.3862], ["Si", 0.5, 0.3333, 0.3862], ["Si", 0.6667, 0.6667, 0.3862], ["Si", 0.8333, 0.0, 0.3862], ["Si", 0.6667, 0.1667, 0.3862], ["Si", 0.8333, 0.5, 0.3862], ["Si", 0.0, 0.8333, 0.3862], ["Si", 0.0, 0.3333, 0.3862], ["C", 1.0, 0.5, 0.3741], ["C", 0.1667, 0.8333, 0.3741], ["C", 0.0, 0.0, 0.3741], ["C", 0.1667, 0.3333, 0.3741], ["C", 0.3333, 0.6667, 0.3741], ["C", 0.3333, 0.1667, 0.3741], ["C", 0.5, 0.5, 0.3741], ["C", 0.6667, 0.8333, 0.3741], ["C", 0.5, 1.0, 0.3741], ["C", 0.6667, 0.3333, 0.3741], ["C", 0.8333, 0.6667, 0.3741], ["C", 0.8333, 0.1667, 0.3741], ["Si", 1.0, 0.5, 0.3372], ["Si", 0.1667, 0.8333, 0.3372], ["Si", 0.0, 0.0, 0.3372], ["Si", 0.1667, 0.3333, 0.3372], ["Si", 0.3333, 0.6667, 0.3372], ["Si", 0.3333, 0.1667, 0.3372], ["Si", 0.5, 0.5, 0.3372], ["Si", 0.6667, 0.8333, 0.3372], ["Si", 0.5, 1.0, 0.3372], ["Si", 0.6667, 0.3333, 0.3372], ["Si", 0.8333, 0.6667, 0.3372], ["Si", 0.8333, 0.1667, 0.3372], ["C", 0.1667, 0.6667, 0.325], ["C", 0.3333, 0.0, 0.325], ["C", 0.1667, 0.1667, 0.325], ["C", 0.3333, 0.5, 0.325], ["C", 0.5, 0.8333, 0.325], ["C", 0.5, 0.3333, 0.325], ["C", 0.6667, 0.6667, 0.325], ["C", 0.8333, 0.0, 0.325], ["C", 0.6667, 0.1667, 0.325], ["C", 0.8333, 0.5, 0.325], ["C", 0.0, 0.8333, 0.325], ["C", 0.0, 0.3333, 0.325], ["H", 0.1667, 0.6667, 0.3041], ["H", 0.3333, 0.0, 0.3041], ["H", 0.1667, 0.1667, 0.3041], ["H", 0.3333, 0.5, 0.3041], ["H", 0.5, 0.8333, 0.3041], ["H", 0.5, 0.3333, 0.3041], ["H", 0.6667, 0.6667, 0.3041], ["H", 0.8333, 0.0, 0.3041], ["H", 0.6667, 0.1667, 0.3041], ["H", 0.8333, 0.5, 0.3041], ["H", 0.0, 0.8333, 0.3041], ["H", 0.0, 0.3333, 0.3041], ["Si", 0.9985, 0.4949, 0.999], ["Si", 0.1689, 0.8359, 0.9982], ["Si", 0.0006, 0.0013, 0.9982], ["Si", 0.1694, 0.3329, 0.9975], ["Si", 0.3293, 0.6678, 0.9981], ["Si", 0.3383, 0.17, 0.0007], ["Si", 0.5035, 0.5031, 1.0], ["Si", 0.6647, 0.8331, 0.9994], ["Si", 0.4995, 0.0019, 0.0123], ["Si", 0.6673, 0.3346, 0.9995], ["Si", 0.8376, 0.6669, 0.9979], ["Si", 0.8256, 0.1584, 0.9994], ["C", 0.1649, 0.6668, 0.0112], ["C", 0.3314, 0.0007, 0.0132], ["C", 0.169, 0.1675, 0.0113], ["C", 0.3341, 0.5028, 0.0109], ["C", 0.4978, 0.8324, 0.0128], ["C", 0.5028, 0.3361, 0.0127], ["C", 0.6698, 0.669, 0.0115], ["C", 0.8319, 0.9974, 0.0119], ["C", 0.6674, 0.1701, 0.0135], ["C", 0.8335, 0.4989, 0.0116], ["C", 0.0025, 0.835, 0.0111], ["C", 0.9983, 0.3275, 0.011], ["Si", 0.1655, 0.6661, 0.0482], ["Si", 0.3309, 0.9998, 0.0503], ["Si", 0.1667, 0.1673, 0.0483], ["Si", 0.3326, 0.5001, 0.0482], ["Si", 0.4995, 0.8312, 0.05], ["Si", 0.5007, 0.3347, 0.0491], ["Si", 0.6682, 0.6674, 0.0484], ["Si", 0.834, 0.9994, 0.0486], ["Si", 0.6687, 0.1693, 0.0503], ["Si", 0.8334, 0.5005, 0.0484], ["Si", 0.0, 0.8331, 0.0481], ["Si", 0.0003, 0.3321, 0.0481], ["C", 0.1667, 0.5, 0.0611], ["C", 0.3333, 0.8333, 0.0611], ["C", 0.1667, 1.0, 0.0611], ["C", 0.3333, 0.3333, 0.0611], ["C", 0.5, 0.6667, 0.0611], ["C", 0.5, 0.1667, 0.0611], ["C", 0.6667, 0.5, 0.0611], ["C", 0.8333, 0.8333, 0.0611], ["C", 0.6667, 1.0, 0.0611], ["C", 0.8333, 0.3333, 0.0611], ["C", 0.0, 0.6667, 0.0611], ["C", 0.0, 0.1667, 0.0611], ["Si", 0.1667, 0.5, 0.098], ["Si", 0.3333, 0.8333, 0.098], ["Si", 0.1667, 1.0, 0.098], ["Si", 0.3333, 0.3333, 0.098], ["Si", 0.5, 0.6667, 0.098], ["Si", 0.5, 0.1667, 0.098], ["Si", 0.6667, 0.5, 0.098], ["Si", 0.8333, 0.8333, 0.098], ["Si", 0.6667, 1.0, 0.098], ["Si", 0.8333, 0.3333, 0.098], ["Si", 0.0, 0.6667, 0.098], ["Si", 0.0, 0.1667, 0.098], ["C", 0.1667, 0.6667, 0.1102], ["C", 0.3333, 0.0, 0.1102], ["C", 0.1667, 0.1667, 0.1102], ["C", 0.3333, 0.5, 0.1102], ["C", 0.5, 0.8333, 0.1102], ["C", 0.5, 0.3333, 0.1102], ["C", 0.6667, 0.6667, 0.1102], ["C", 0.8333, 0.0, 0.1102], ["C", 0.6667, 0.1667, 0.1102], ["C", 0.8333, 0.5, 0.1102], ["C", 0.0, 0.8333, 0.1102], ["C", 0.0, 0.3333, 0.1102], ["Si", 0.1667, 0.6667, 0.147], ["Si", 0.3333, 0.0, 0.147], ["Si", 0.1667, 0.1667, 0.147], ["Si", 0.3333, 0.5, 0.147], ["Si", 0.5, 0.8333, 0.147], ["Si", 0.5, 0.3333, 0.147], ["Si", 0.6667, 0.6667, 0.147], ["Si", 0.8333, 0.0, 0.147], ["Si", 0.6667, 0.1667, 0.147], ["Si", 0.8333, 0.5, 0.147], ["Si", 0.0, 0.8333, 0.147], ["Si", 0.0, 0.3333, 0.147], ["C", 1.0, 0.5, 0.1591], ["C", 0.1667, 0.8333, 0.1591], ["C", 0.0, 0.0, 0.1591], ["C", 0.1667, 0.3333, 0.1591], ["C", 0.3333, 0.6667, 0.1591], ["C", 0.3333, 0.1667, 0.1591], ["C", 0.5, 0.5, 0.1591], ["C", 0.6667, 0.8333, 0.1591], ["C", 0.5, 1.0, 0.1591], ["C", 0.6667, 0.3333, 0.1591], ["C", 0.8333, 0.6667, 0.1591], ["C", 0.8333, 0.1667, 0.1591], ["Si", 1.0, 0.5, 0.196], ["Si", 0.1667, 0.8333, 0.196], ["Si", 0.0, 0.0, 0.196], ["Si", 0.1667, 0.3333, 0.196], ["Si", 0.3333, 0.6667, 0.196], ["Si", 0.3333, 0.1667, 0.196], ["Si", 0.5, 0.5, 0.196], ["Si", 0.6667, 0.8333, 0.196], ["Si", 0.5, 1.0, 0.196], ["Si", 0.6667, 0.3333, 0.196], ["Si", 0.8333, 0.6667, 0.196], ["Si", 0.8333, 0.1667, 0.196], ["C", 0.1667, 0.6667, 0.2082], ["C", 0.3333, 0.0, 0.2082], ["C", 0.1667, 0.1667, 0.2082], ["C", 0.3333, 0.5, 0.2082], ["C", 0.5, 0.8333, 0.2082], ["C", 0.5, 0.3333, 0.2082], ["C", 0.6667, 0.6667, 0.2082], ["C", 0.8333, 0.0, 0.2082], ["C", 0.6667, 0.1667, 0.2082], ["C", 0.8333, 0.5, 0.2082], ["C", 0.0, 0.8333, 0.2082], ["C", 0.0, 0.3333, 0.2082], ["H", 0.1667, 0.6667, 0.229], ["H", 0.3333, 0.0, 0.229], ["H", 0.1667, 0.1667, 0.229], ["H", 0.3333, 0.5, 0.229], ["H", 0.5, 0.8333, 0.229], ["H", 0.5, 0.3333, 0.229], ["H", 0.6667, 0.6667, 0.229], ["H", 0.8333, 0.0, 0.229], ["H", 0.6667, 0.1667, 0.229], ["H", 0.8333, 0.5, 0.229], ["H", 0.0, 0.8333, 0.229], ["H", 0.0, 0.3333, 0.229], ["Ba", 0.7267, 0.8922, 0.6], ["Ba", 0.5241, 0.1166, 0.7263], ["O", 0.5804, 0.3456, 0.8322], ["O", 0.4011, 0.3123, 0.6329], ["O", 0.1781, 0.3345, 0.9658], ["Ba", 0.9032, 0.354, 0.7363], ["O", 0.0769, 0.6025, 0.7553], ["O", 0.1601, 0.461, 0.631], ["Ba", 0.0366, 0.4694, 0.8008], ["Ba", 0.5251, 0.5032, 0.7257], ["O", 0.1734, 0.8412, 0.5632], ["Ba", 0.9372, 0.8354, 0.6543], ["Ba", 0.6436, 0.8257, 0.7835], ["O", 0.1899, 0.8617, 0.6768], ["O", 0.9898, 0.9885, 0.5649], ["O", 0.6564, 0.319, 0.9675], ["Ba", 0.1918, 0.0859, 0.9305], ["O", 0.7869, 0.118, 0.5651], ["Ba", 0.1986, 0.7412, 0.8674], ["Ba", 0.5444, 0.7728, 0.668], ["Ba", 0.9362, 0.7221, 0.7322], ["Ba", 0.1089, 0.581, 0.67], ["O", 0.5114, 0.4965, 0.9681], ["O", 0.9193, 0.0348, 0.8494], ["Ba", 0.8448, 0.985, 0.7191], ["Ba", 0.3265, 0.7043, 0.7361], ["O", 0.7189, 0.414, 0.721], ["Ba", 0.6575, 0.4655, 0.6688], ["O", 0.6763, 0.3218, 0.5647], ["O", 0.1126, 0.9232, 0.8835], ["Ba", 0.5017, 0.9644, 0.9547], ["O", 0.7833, 0.7887, 0.8867], ["O", 0.847, 0.6668, 0.9665], ["O", 0.3595, 0.6963, 0.5662], ["Ba", 0.5985, 0.144, 0.806], ["O", 0.8475, 0.688, 0.566], ["Ba", 0.6906, 0.4743, 0.6034], ["Ba", 0.2143, 0.3098, 0.6736], ["Ba", 0.4063, 0.0759, 0.6487], ["O", 0.998, 0.0074, 0.9668], ["O", 0.3381, 0.6897, 0.9667], ["Ba", 0.7624, 0.5806, 0.8504], ["O", 0.8504, 0.2132, 0.7874], ["O", 0.4566, 0.5977, 0.7636], ["O", 0.0578, 0.0344, 0.6933], ["Ba", 0.2251, 0.9, 0.7805], ["O", 0.369, 0.5651, 0.696], ["O", 0.7342, 0.7233, 0.6988], ["O", 0.2724, 0.115, 0.8066], ["O", 0.1602, 0.3326, 0.5675], ["Ba", 0.9618, 0.2739, 0.9372], ["Ba", 0.0463, 0.6611, 0.936], ["O", 0.4728, 0.9451, 0.7685], ["O", 0.3624, 0.169, 0.9693], ["Ba", 0.3584, 0.1359, 0.8529], ["O", 0.6359, 0.0143, 0.6961], ["O", 0.4419, 0.9516, 0.8442], ["O", 0.1971, 0.8604, 0.9669], ["O", 0.5208, 0.511, 0.5665], ["O", 0.4394, 0.3222, 0.9203], ["Ba", 0.6361, 0.8636, 0.8569], ["Ba", 0.803, 0.8252, 0.9368], ["O", 0.2289, 0.9454, 0.7328], ["O", 0.0835, 0.8831, 0.6115], ["Ba", 0.1762, 0.171, 0.603], ["Ba", 0.8076, 0.187, 0.6604], ["Ga", 0.0184, 0.843, 0.5789], ["O", 0.9961, 0.4837, 0.9677], ["O", 0.6572, 0.2236, 0.6239], ["Ba", 0.0366, 0.3245, 0.8655], ["Ba", 0.5197, 0.0724, 0.5861], ["O", 0.3404, 0.1544, 0.5661], ["Ga", 0.9585, 0.9606, 0.8795], ["O", 0.4573, 0.8554, 0.6225], ["O", 0.8817, 0.8755, 0.7622], ["Ga", 0.5105, 0.3386, 0.9525], ["Ba", 0.353, 0.5253, 0.932], ["O", 0.9083, 0.0689, 0.6293], ["O", 0.6621, 0.6815, 0.6318], ["O", 0.6156, 0.6861, 0.8256], ["Ba", 0.4023, 0.5443, 0.607], ["O", 0.1526, 0.5327, 0.9037], ["O", 0.8873, 0.5488, 0.6476], ["Ba", 0.9364, 0.3216, 0.5994], ["O", 0.9901, 0.1049, 0.9044], ["O", 0.6372, 0.8312, 0.9683], ["Ba", 0.0201, 0.0975, 0.8035], ["O", 0.9952, 0.5592, 0.843], ["Ga", 0.2113, 0.0056, 0.7001], ["Ba", 0.4175, 0.4331, 0.8066], ["O", 0.3831, 0.1835, 0.6928], ["O", 0.1702, 0.3638, 0.8253], ["O", 0.78, 0.133, 0.969], ["O", 0.9975, 0.3333, 0.6942], ["Ba", 0.1984, 0.7059, 0.6041], ["O", 0.0092, 0.5189, 0.5665]]}, "structure_after_r2scan": {"lattice_angstrom": [[9.228, 5.328, 0.0], [-9.228, 5.328, 0.0], [0.0, 0.0, 51.397]], "sites_fractional": [["Si", 0.0003, 0.5019, 0.5356], ["Si", 0.168, 0.8304, 0.5321], ["Si", 0.0013, 0.9986, 0.5329], ["Si", 0.1628, 0.332, 0.5365], ["Si", 0.3342, 0.666, 0.5356], ["Si", 0.3337, 0.1695, 0.5356], ["Si", 0.4995, 0.4987, 0.5358], ["Si", 0.6695, 0.833, 0.5257], ["Si", 0.5, 0.0011, 0.5246], ["Si", 0.6682, 0.3361, 0.5342], ["Si", 0.836, 0.6672, 0.5335], ["Si", 0.8242, 0.1575, 0.5347], ["C", 0.1691, 0.6651, 0.5213], ["C", 0.3328, 0.0006, 0.5207], ["C", 0.1665, 0.1673, 0.5221], ["C", 0.3324, 0.4991, 0.5228], ["C", 0.5007, 0.8324, 0.5204], ["C", 0.5001, 0.3339, 0.5219], ["C", 0.667, 0.6651, 0.5213], ["C", 0.8356, 0.9999, 0.5203], ["C", 0.6666, 0.1678, 0.5202], ["C", 0.8342, 0.5014, 0.5214], ["C", 0.0014, 0.8327, 0.5204], ["C", 0.9943, 0.3294, 0.5231], ["Si", 0.1662, 0.6646, 0.4848], ["Si", 0.3326, 0.001, 0.4835], ["Si", 0.1674, 0.1678, 0.4852], ["Si", 0.3317, 0.4984, 0.4857], ["Si", 0.4991, 0.8319, 0.4827], ["Si", 0.4992, 0.3337, 0.4852], ["Si", 0.6668, 0.6653, 0.4838], ["Si", 0.8351, 0.001, 0.4834], ["Si", 0.6676, 0.1685, 0.4834], ["Si", 0.8339, 0.5006, 0.4849], ["Si", 0.0003, 0.8326, 0.4842], ["Si", 0.9991, 0.3328, 0.4857], ["C", 0.1667, 0.5, 0.4721], ["C", 0.3333, 0.8333, 0.4721], ["C", 0.1667, 1.0, 0.4721], ["C", 0.3333, 0.3333, 0.4721], ["C", 0.5, 0.6667, 0.4721], ["C", 0.5, 0.1667, 0.4721], ["C", 0.6667, 0.5, 0.4721], ["C", 0.8333, 0.8333, 0.4721], ["C", 0.6667, 1.0, 0.4721], ["C", 0.8333, 0.3333, 0.4721], ["C", 0.0, 0.6667, 0.4721], ["C", 0.0, 0.1667, 0.4721], ["Si", 0.1667, 0.5, 0.4352], ["Si", 0.3333, 0.8333, 0.4352], ["Si", 0.1667, 1.0, 0.4352], ["Si", 0.3333, 0.3333, 0.4352], ["Si", 0.5, 0.6667, 0.4352], ["Si", 0.5, 0.1667, 0.4352], ["Si", 0.6667, 0.5, 0.4352], ["Si", 0.8333, 0.8333, 0.4352], ["Si", 0.6667, 1.0, 0.4352], ["Si", 0.8333, 0.3333, 0.4352], ["Si", 0.0, 0.6667, 0.4352], ["Si", 0.0, 0.1667, 0.4352], ["C", 0.1667, 0.6667, 0.4229], ["C", 0.3333, 0.0, 0.4229], ["C", 0.1667, 0.1667, 0.4229], ["C", 0.3333, 0.5, 0.4229], ["C", 0.5, 0.8333, 0.4229], ["C", 0.5, 0.3333, 0.4229], ["C", 0.6667, 0.6667, 0.4229], ["C", 0.8333, 0.0, 0.4229], ["C", 0.6667, 0.1667, 0.4229], ["C", 0.8333, 0.5, 0.4229], ["C", 0.0, 0.8333, 0.4229], ["C", 0.0, 0.3333, 0.4229], ["Si", 0.1667, 0.6667, 0.3862], ["Si", 0.3333, 0.0, 0.3862], ["Si", 0.1667, 0.1667, 0.3862], ["Si", 0.3333, 0.5, 0.3862], ["Si", 0.5, 0.8333, 0.3862], ["Si", 0.5, 0.3333, 0.3862], ["Si", 0.6667, 0.6667, 0.3862], ["Si", 0.8333, 0.0, 0.3862], ["Si", 0.6667, 0.1667, 0.3862], ["Si", 0.8333, 0.5, 0.3862], ["Si", 0.0, 0.8333, 0.3862], ["Si", 0.0, 0.3333, 0.3862], ["C", 1.0, 0.5, 0.3741], ["C", 0.1667, 0.8333, 0.3741], ["C", 0.0, 0.0, 0.3741], ["C", 0.1667, 0.3333, 0.3741], ["C", 0.3333, 0.6667, 0.3741], ["C", 0.3333, 0.1667, 0.3741], ["C", 0.5, 0.5, 0.3741], ["C", 0.6667, 0.8333, 0.3741], ["C", 0.5, 1.0, 0.3741], ["C", 0.6667, 0.3333, 0.3741], ["C", 0.8333, 0.6667, 0.3741], ["C", 0.8333, 0.1667, 0.3741], ["Si", 1.0, 0.5, 0.3372], ["Si", 0.1667, 0.8333, 0.3372], ["Si", 0.0, 0.0, 0.3372], ["Si", 0.1667, 0.3333, 0.3372], ["Si", 0.3333, 0.6667, 0.3372], ["Si", 0.3333, 0.1667, 0.3372], ["Si", 0.5, 0.5, 0.3372], ["Si", 0.6667, 0.8333, 0.3372], ["Si", 0.5, 1.0, 0.3372], ["Si", 0.6667, 0.3333, 0.3372], ["Si", 0.8333, 0.6667, 0.3372], ["Si", 0.8333, 0.1667, 0.3372], ["C", 0.1667, 0.6667, 0.325], ["C", 0.3333, 0.0, 0.325], ["C", 0.1667, 0.1667, 0.325], ["C", 0.3333, 0.5, 0.325], ["C", 0.5, 0.8333, 0.325], ["C", 0.5, 0.3333, 0.325], ["C", 0.6667, 0.6667, 0.325], ["C", 0.8333, 0.0, 0.325], ["C", 0.6667, 0.1667, 0.325], ["C", 0.8333, 0.5, 0.325], ["C", 0.0, 0.8333, 0.325], ["C", 0.0, 0.3333, 0.325], ["H", 0.1667, 0.6667, 0.3041], ["H", 0.3333, 0.0, 0.3041], ["H", 0.1667, 0.1667, 0.3041], ["H", 0.3333, 0.5, 0.3041], ["H", 0.5, 0.8333, 0.3041], ["H", 0.5, 0.3333, 0.3041], ["H", 0.6667, 0.6667, 0.3041], ["H", 0.8333, 0.0, 0.3041], ["H", 0.6667, 0.1667, 0.3041], ["H", 0.8333, 0.5, 0.3041], ["H", 0.0, 0.8333, 0.3041], ["H", 0.0, 0.3333, 0.3041], ["Si", 0.9979, 0.4952, 0.999], ["Si", 0.1681, 0.8352, 0.9985], ["Si", 0.9995, 0.0001, 0.9983], ["Si", 0.1682, 0.3319, 0.9976], ["Si", 0.3285, 0.6675, 0.9983], ["Si", 0.3371, 0.1693, 0.0007], ["Si", 0.5026, 0.5025, 0.0], ["Si", 0.6643, 0.8329, 0.9994], ["Si", 0.4993, 0.0017, 0.0119], ["Si", 0.6665, 0.3346, 0.9995], ["Si", 0.8367, 0.6668, 0.998], ["Si", 0.8255, 0.158, 0.9994], ["C", 0.164, 0.6661, 0.0114], ["C", 0.3314, 0.0003, 0.0133], ["C", 0.168, 0.1666, 0.0113], ["C", 0.3334, 0.5021, 0.0109], ["C", 0.4974, 0.8324, 0.0128], ["C", 0.5017, 0.3356, 0.0127], ["C", 0.6689, 0.6684, 0.0115], ["C", 0.8317, 0.9972, 0.012], ["C", 0.6668, 0.1696, 0.0134], ["C", 0.833, 0.4987, 0.0116], ["C", 0.0018, 0.8345, 0.0112], ["C", 0.9978, 0.3276, 0.0109], ["Si", 0.1651, 0.6658, 0.0482], ["Si", 0.3308, 0.9996, 0.0503], ["Si", 0.1666, 0.1672, 0.0482], ["Si", 0.3323, 0.4999, 0.048], ["Si", 0.4994, 0.8312, 0.05], ["Si", 0.5005, 0.3347, 0.049], ["Si", 0.6682, 0.6674, 0.0483], ["Si", 0.8341, 0.9993, 0.0485], ["Si", 0.6686, 0.1692, 0.0503], ["Si", 0.8331, 0.5003, 0.0483], ["Si", 0.9998, 0.8328, 0.048], ["Si", 0.0002, 0.3317, 0.048], ["C", 0.1667, 0.5, 0.0611], ["C", 0.3333, 0.8333, 0.0611], ["C", 0.1667, 1.0, 0.0611], ["C", 0.3333, 0.3333, 0.0611], ["C", 0.5, 0.6667, 0.0611], ["C", 0.5, 0.1667, 0.0611], ["C", 0.6667, 0.5, 0.0611], ["C", 0.8333, 0.8333, 0.0611], ["C", 0.6667, 1.0, 0.0611], ["C", 0.8333, 0.3333, 0.0611], ["C", 0.0, 0.6667, 0.0611], ["C", 0.0, 0.1667, 0.0611], ["Si", 0.1667, 0.5, 0.098], ["Si", 0.3333, 0.8333, 0.098], ["Si", 0.1667, 1.0, 0.098], ["Si", 0.3333, 0.3333, 0.098], ["Si", 0.5, 0.6667, 0.098], ["Si", 0.5, 0.1667, 0.098], ["Si", 0.6667, 0.5, 0.098], ["Si", 0.8333, 0.8333, 0.098], ["Si", 0.6667, 1.0, 0.098], ["Si", 0.8333, 0.3333, 0.098], ["Si", 0.0, 0.6667, 0.098], ["Si", 0.0, 0.1667, 0.098], ["C", 0.1667, 0.6667, 0.1102], ["C", 0.3333, 0.0, 0.1102], ["C", 0.1667, 0.1667, 0.1102], ["C", 0.3333, 0.5, 0.1102], ["C", 0.5, 0.8333, 0.1102], ["C", 0.5, 0.3333, 0.1102], ["C", 0.6667, 0.6667, 0.1102], ["C", 0.8333, 0.0, 0.1102], ["C", 0.6667, 0.1667, 0.1102], ["C", 0.8333, 0.5, 0.1102], ["C", 0.0, 0.8333, 0.1102], ["C", 0.0, 0.3333, 0.1102], ["Si", 0.1667, 0.6667, 0.147], ["Si", 0.3333, 0.0, 0.147], ["Si", 0.1667, 0.1667, 0.147], ["Si", 0.3333, 0.5, 0.147], ["Si", 0.5, 0.8333, 0.147], ["Si", 0.5, 0.3333, 0.147], ["Si", 0.6667, 0.6667, 0.147], ["Si", 0.8333, 0.0, 0.147], ["Si", 0.6667, 0.1667, 0.147], ["Si", 0.8333, 0.5, 0.147], ["Si", 0.0, 0.8333, 0.147], ["Si", 0.0, 0.3333, 0.147], ["C", 1.0, 0.5, 0.1591], ["C", 0.1667, 0.8333, 0.1591], ["C", 0.0, 0.0, 0.1591], ["C", 0.1667, 0.3333, 0.1591], ["C", 0.3333, 0.6667, 0.1591], ["C", 0.3333, 0.1667, 0.1591], ["C", 0.5, 0.5, 0.1591], ["C", 0.6667, 0.8333, 0.1591], ["C", 0.5, 1.0, 0.1591], ["C", 0.6667, 0.3333, 0.1591], ["C", 0.8333, 0.6667, 0.1591], ["C", 0.8333, 0.1667, 0.1591], ["Si", 1.0, 0.5, 0.196], ["Si", 0.1667, 0.8333, 0.196], ["Si", 0.0, 0.0, 0.196], ["Si", 0.1667, 0.3333, 0.196], ["Si", 0.3333, 0.6667, 0.196], ["Si", 0.3333, 0.1667, 0.196], ["Si", 0.5, 0.5, 0.196], ["Si", 0.6667, 0.8333, 0.196], ["Si", 0.5, 1.0, 0.196], ["Si", 0.6667, 0.3333, 0.196], ["Si", 0.8333, 0.6667, 0.196], ["Si", 0.8333, 0.1667, 0.196], ["C", 0.1667, 0.6667, 0.2082], ["C", 0.3333, 0.0, 0.2082], ["C", 0.1667, 0.1667, 0.2082], ["C", 0.3333, 0.5, 0.2082], ["C", 0.5, 0.8333, 0.2082], ["C", 0.5, 0.3333, 0.2082], ["C", 0.6667, 0.6667, 0.2082], ["C", 0.8333, 0.0, 0.2082], ["C", 0.6667, 0.1667, 0.2082], ["C", 0.8333, 0.5, 0.2082], ["C", 0.0, 0.8333, 0.2082], ["C", 0.0, 0.3333, 0.2082], ["H", 0.1667, 0.6667, 0.229], ["H", 0.3333, 0.0, 0.229], ["H", 0.1667, 0.1667, 0.229], ["H", 0.3333, 0.5, 0.229], ["H", 0.5, 0.8333, 0.229], ["H", 0.5, 0.3333, 0.229], ["H", 0.6667, 0.6667, 0.229], ["H", 0.8333, 0.0, 0.229], ["H", 0.6667, 0.1667, 0.229], ["H", 0.8333, 0.5, 0.229], ["H", 0.0, 0.8333, 0.229], ["H", 0.0, 0.3333, 0.229], ["Ba", 0.6878, 0.868, 0.5997], ["Ba", 0.5078, 0.1241, 0.7258], ["O", 0.5768, 0.3546, 0.8329], ["O", 0.3496, 0.2866, 0.6352], ["O", 0.1758, 0.3319, 0.9658], ["Ba", 0.8821, 0.3559, 0.7386], ["O", 0.0596, 0.6069, 0.7534], ["O", 0.1378, 0.4631, 0.6306], ["Ba", 0.0706, 0.4957, 0.7996], ["Ba", 0.5013, 0.5122, 0.727], ["O", 0.172, 0.8414, 0.5636], ["Ba", 0.9067, 0.8155, 0.6552], ["Ba", 0.6173, 0.8289, 0.7834], ["O", 0.1668, 0.8393, 0.6775], ["O", 0.983, 0.9803, 0.5645], ["O", 0.6552, 0.3185, 0.9675], ["Ba", 0.1866, 0.0864, 0.9309], ["O", 0.7801, 0.1101, 0.5647], ["Ba", 0.1974, 0.7492, 0.8679], ["Ba", 0.5072, 0.7515, 0.6673], ["Ba", 0.9122, 0.7251, 0.7324], ["Ba", 0.0652, 0.5527, 0.671], ["O", 0.5103, 0.496, 0.9682], ["O", 0.9166, 0.0396, 0.8495], ["Ba", 0.8148, 0.9856, 0.7174], ["Ba", 0.3053, 0.7193, 0.7323], ["O", 0.6879, 0.413, 0.7252], ["Ba", 0.6103, 0.4455, 0.6688], ["O", 0.6787, 0.3233, 0.5649], ["O", 0.1102, 0.9299, 0.8835], ["Ba", 0.5017, 0.9662, 0.955], ["O", 0.7797, 0.7884, 0.886], ["O", 0.8462, 0.6674, 0.9667], ["O", 0.3644, 0.6992, 0.5661], ["Ba", 0.6138, 0.1669, 0.8077], ["O", 0.8438, 0.6818, 0.5655], ["Ba", 0.7002, 0.4848, 0.6036], ["Ba", 0.1799, 0.2867, 0.6755], ["Ba", 0.3712, 0.0536, 0.6479], ["O", 0.9956, 0.0044, 0.967], ["O", 0.3375, 0.6913, 0.967], ["Ba", 0.7666, 0.5937, 0.848], ["O", 0.8672, 0.2454, 0.7891], ["O", 0.4198, 0.6038, 0.7645], ["O", 0.029, 0.0056, 0.6952], ["Ba", 0.2302, 0.9128, 0.7813], ["O", 0.3279, 0.5473, 0.6965], ["O", 0.6973, 0.7146, 0.6978], ["O", 0.266, 0.1257, 0.8059], ["O", 0.1549, 0.3284, 0.5678], ["Ba", 0.9608, 0.2776, 0.9372], ["Ba", 0.046, 0.6642, 0.9366], ["O", 0.4814, 0.9773, 0.7699], ["O", 0.361, 0.1677, 0.9694], ["Ba", 0.3481, 0.1446, 0.8527], ["O", 0.5886, 0.99, 0.6947], ["O", 0.4436, 0.964, 0.8467], ["O", 0.1979, 0.8614, 0.9673], ["O", 0.5231, 0.5154, 0.5665], ["O", 0.4362, 0.3209, 0.9207], ["Ba", 0.6336, 0.8683, 0.8565], ["Ba", 0.8, 0.8245, 0.9367], ["O", 0.2165, 0.9357, 0.7332], ["O", 0.0648, 0.8664, 0.6121], ["Ba", 0.1373, 0.1464, 0.604], ["Ba", 0.7623, 0.158, 0.6591], ["Ga", 0.012, 0.8352, 0.5787], ["O", 0.9974, 0.4856, 0.9678], ["O", 0.63, 0.2254, 0.6241], ["Ba", 0.0313, 0.3317, 0.8647], ["Ba", 0.5116, 0.0777, 0.5859], ["O", 0.3332, 0.1569, 0.5666], ["Ga", 0.9536, 0.9631, 0.8793], ["O", 0.4582, 0.8667, 0.6222], ["O", 0.85, 0.8814, 0.7611], ["Ga", 0.5081, 0.3374, 0.9528], ["Ba", 0.3512, 0.5262, 0.933], ["O", 0.8782, 0.0519, 0.6288], ["O", 0.6286, 0.6571, 0.6312], ["O", 0.609, 0.6908, 0.8252], ["Ba", 0.3748, 0.5042, 0.6065], ["O", 0.1524, 0.5396, 0.9039], ["O", 0.8499, 0.5405, 0.6498], ["Ba", 0.9205, 0.3131, 0.5987], ["O", 0.9773, 0.0986, 0.9053], ["O", 0.6354, 0.8309, 0.9684], ["Ba", 0.0097, 0.1049, 0.8025], ["O", 0.0019, 0.5635, 0.8422], ["Ga", 0.19, 0.9872, 0.7003], ["Ba", 0.4141, 0.434, 0.806], ["O", 0.3547, 0.1676, 0.6919], ["O", 0.1747, 0.3666, 0.8267], ["O", 0.78, 0.133, 0.969], ["O", 0.9475, 0.2925, 0.6951], ["Ba", 0.2014, 0.703, 0.6039], ["O", 0.0076, 0.517, 0.5667]]}, "definitions": "The barrier for holes is the channel's valence edge less the insulator's, and that for electrons is the insulator's conduction edge less the channel's. By our own rule, the glass's valence edge passes over one filled level for every 20 anions, which in oxides usually puts it 0.2 to 0.7 eV under the highest, and with nitrogen can put it further. Its conduction edge passes over up to as many empty levels that are spread over fewer than ten atoms.", "run_times": ["r²SCAN and HSE06 on the channel's crystal (8 atoms): 8 s on 16 vCPUs (Intel Xeon).", "melt, quench and vibrations of the glass with PET-MAD, 6 runs (92 atoms): 1,578 to 1,621 s each on 4 vCPUs (AMD EPYC).", "r²SCAN relaxation of the glass in the DFT code, 6 runs (92 atoms): 370 to 1,629 s each on 16 vCPUs (Intel Xeon).", "levels of the glass in the DFT code, once with HSE06 and twice with dielectric-dependent PBE0, 6 runs (92 atoms): 443 to 630 s each on 16 vCPUs (Intel Xeon).", "melt and quench of the insulator on the channel with PET-MAD, 10 runs (264 atoms): 776 to 1,797 s each on 16 vCPUs (AMD EPYC, Intel Xeon).", "r²SCAN relaxation of the stack in the DFT code, 10 runs (360 atoms): 329 to 662 s each on 16 vCPUs (Intel Xeon)."]}